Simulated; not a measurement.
{"formula": "RuSbTe", "space_group": "P2_1/c", "property": "large polarons", "method": {"name": "r²SCAN, by Fröhlich's model and Feynman's solution of it, from the band masses, the Born charges and the vibrations at Γ", "program": "dft", "known_error": "In our tests on six simple semiconductors and halides, the electrons' coupling lay within 20% of the value that follows from measurements in five (listed by Devreese, arXiv:cond-mat/0004497) and was half of it in CuCl (whose measured phonon we took from memory), and holes, edges of d or f bands and compounds of Pb, Bi or Po weren't tested."}, "notes": ["Spin–orbit coupling is left out. Where an edge is made of the levels of Sb or Te, other than s levels, it can change that carrier's mass severalfold, and the other values change with the mass.", "Masses are in electron masses, at the polar phonons' energy from each band edge, and α is the Fröhlich coupling. The model leaves out short-range forces, which can trap a carrier whatever its α.", "Here k is in the reciprocal vectors of the cell that is given."], "caution": "Some of these results are doubtful; see the notes after them.", "structure": {"cell": {"a": 6.648, "b": 6.565, "c": 6.712, "beta": 113.97}, "sites": [["Ru", "4e", 0.2233, 0.0003, 0.2062], ["Sb", "4e", 0.3591, 0.1396, 0.618], ["Te", "4e", 0.1538, 0.635, 0.3201]], "relaxed_in": "r²SCAN", "starting_structure": "a calculated one from the Materials Project"}, "values": {"electron_frohlich_coupling": 0.528, "electron_polaron_binding_meV": 16, "electron_polaron_mass_m_e": 2.4, "hole_frohlich_coupling": 0.302, "hole_polaron_binding_meV": 9.0, "hole_polaron_mass_m_e": 0.94, "mean_longitudinal_polar_phonon_meV": 30}, "ground_state": {"method": "r²SCAN", "program": "dft", "energy_above_hull_meV_per_atom": 18, "magnetic_order": "none"}, "notes_on_the_results": {"notes": ["ε∞ is 20.15 and ε₀ is 30.2, and 1/ε∞ − 1/ε₀, as a mean over directions, is 0.0166. The longitudinal polar modes that screen most lie between 21 and 34 meV.", "Electrons, at Γ: the conductivity mass is 2.2, and α uses ⟨√m⟩² = 2.2. Summed over the polar modes, α is 0.53, and with a mean phonon of 30 meV the length √(ħ/2mω) is 7.6 Å. The polaron is bound by 15.8 meV, and its mass is 2.4.", "Holes, at a point near k = (0.56, 0, −0.23): the conductivity mass is 0.89, and α uses ⟨√m⟩² = 0.72. Summed over the polar modes, α is 0.30, and with a mean phonon of 30 meV the length √(ħ/2mω) is 13.4 Å. The polaron is bound by 9.0 meV, and its mass is 0.94. At 0.21 Å⁻¹ from this edge the band is still within 0.03 eV of it, where even the heaviest fitted mass would put it 0.19 eV away. So the band is flatter along that way than the model takes it to be, or has another valley there, and these carriers' values are rough.", "Each band within 0.12 eV of an edge is calculated out to 0.4 Å⁻¹ from it, and interpolated smoothly between the calculated directions. The conductivity mass is from the carriers' mean squared speed in those bands, by Boltzmann's weights. Their kT is set to two fifths of the phonons' energy, so that a parabolic band's current would be carried at that energy.", "For the coupling and the range of masses, a band is taken as a parabola in each direction, which understates α and the polaron's mass where it flattens further out. Where it doesn't reach the phonons' energy, the parabola is fitted where it comes nearest to that, and is rough. In the coupling, a split-off band counts by its Boltzmann factor at 300 K, or is left out if it's over 0.04 eV away and flat in some direction. A polaron's mass is the conductivity mass times the factor that Feynman's whole solution gives for the ellipsoid that best fits its band.", "With so narrow a calculated gap, ε∞ and a light band's mass can be far off, and the polarons' values with them.", "The remaining notes are on the crystal's structure and ground state.", "The crystal lies 18 meV per atom above another structure of this formula, one from our own calculations in space group P2_1/c too but with its atoms arranged differently.", "Without spin–orbit coupling, a narrow gap in r²SCAN of a compound of Sb, Te, Hg or Tl can be too wide as well as too narrow."]}, "run_times": {"this_property": ["r²SCAN DFPT Γ-point phonons, permittivity and Born charges with their ground state (12 atoms, 96 k-points, further k-points of its own for the field's response): 2.8 min on 16 vCPUs (AMD EPYC).", "r²SCAN single point with band energies, 2 runs (12 atoms, 96 k-points): 15 s (bands at 196 k-points) and 16 s (bands at 105 k-points) on 16 vCPUs (AMD EPYC).", "r²SCAN single point with band energies, 8 runs (12 atoms, 96 k-points): from 13 s to 31 s (both of those: bands at 10 k-points) on 4 vCPUs, summing to 2.7 min.", "Together these used 64 vCPU-minutes."]}}